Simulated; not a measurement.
{"formula": "Zn4Se3S", "space_group": "P-43m", "property": "second-order optical susceptibility", "method": {"name": "r²SCAN perturbation theory to third order, for the electrons at low frequency with the ions held", "program": "The DFT code, with our own scripts for the figures over directions", "known_error": "In our tests on 17 crystals with gaps over 1.5 eV in r²SCAN, a main entry was typically 15% from the one measured with infrared light and at worst 3 times it, in NaNO₂, and small entries were far rougher."}, "notes": ["The response has local fields but no excitons, and keeps r²SCAN's own gap, which is about 2.0 eV on its k-mesh, though a mesh can miss the band edges.", "d is half of χ⁽²⁾, in Voigt's notation with x, y and z along a, b and c. Symmetry, and Kleinman's at low frequency, gives the entries that aren't listed, and all change sign in the inverted crystal.", "A powder's d is Kurtz and Perry's root mean square over orientations, which ignores phase matching. The largest d is a size, without its sign.", "A direction in square brackets is a lattice vector's.", "The remaining notes are on the crystal's structure and ground state.", "The gap in r²SCAN is typically 20 to 30% too narrow, by our tests."], "values": {"powder_d_pm_per_V": 15.8, "largest_d_with_pump_and_harmonic_polarised_alike_pm_per_V": 21.6, "light_polarised_for_that_d": "along [111]", "d_pm_per_V": {"d14": -18.7}, "refractive_index": 2.481, "miller_ratio_pm_per_V": 0.116}, "structure": {"cell": {"a": 5.597}, "sites": [["Zn", "4e", 0.2436, 0.2436, 0.2436], ["Se", "3c", 0, 0.5, 0.5], ["S", "1a", 0, 0, 0]], "relaxed_in": "r²SCAN", "starting_structure": "an ordered model of a disordered alloy, made by putting other elements into a structure from the Materials Project or the Crystallography Open Database and relaxing it with the learned potential PET-OMat"}, "ground_state": {"method": "r²SCAN", "program": "dft", "energy_above_hull_meV_per_atom": 7, "magnetic_order": "none"}, "notes_on_the_results": {"notes": ["Miller's ratio is the powder's d over the cube of the mean linear susceptibility. The run bounds its own numerical error at 0.08 pm/V in an entry of d."]}, "run_times": {"this_property": ["r²SCAN DFPT Raman tensors and χ⁽²⁾ with their ground state (8 atoms, 4×4×4 k-mesh, 7×7×7 k-mesh for the density and further k-points of its own for the field's response): 61 s on 16 vCPUs (AMD EPYC)."]}}